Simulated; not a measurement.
{"formula": "SrTiO3", "space_group": "I4/mcm", "property": "point defect", "of": {"defect": "Ni on Ti's site"}, "method": {"name": "HSE06 supercell at one k-point, with the atoms held where r²SCAN left them after a search in PBEsol, and corrected for its size", "program": "VASP 6.6.1, with our DFT code for the band gap and the permittivities, and pydefect 0.10.1 for the correction", "known_error": "Twelve levels of V to Ni in five semiconductors, none an oxide or halide, lay 0.2 eV too near the valence band on average and up to 0.75."}, "notes": ["Charges from 0 to −4 were calculated, in a supercell of 60 atoms whose images lie 9.6 Å apart. There, at one mean-value k-point, away from Γ, VASP relaxed 20 defect structures with PBEsol, and then, with r²SCAN, the best at each charge that the defect held. A relaxation stops, often at its first step in the second functional, once it is predicted to gain under 4 meV more in the first or 8 meV in the second, and that gain is counted. One that runs out of steps may have up to 50 meV left. The size correction (after Kumagai and Oba) uses a static permittivity taken as over 200. In our DFT code's perturbation theory with r²SCAN a polar vibration is imaginary, at 88i cm⁻¹, so the crystal has no static permittivity of its own, and that vibration is taken as real and very soft.", "Only the nearest neighbours are listed, so longer bonds may be left out.", "In such a compound of Ti, HSE06's gap may be too wide as well as too narrow, and the levels' depths err with it.", "The remaining notes are on the crystal's structure and ground state.", "The gap in r²SCAN is typically 20 to 30% too narrow, by our tests."], "caution": "Some of these results are doubtful; see the notes after them.", "values": {"host_band_gap_eV": 3.39, "stable_charges": [0, -2], "further_charges_may_be_stable": true, "transition_levels": [{"charges": "0/-2", "above_valence_band_eV": 0.88, "below_conduction_band_eV": 2.5}]}, "structure": {"cell": {"a": 5.518, "c": 7.827}, "sites": [["Sr", "4b", 0, 0.5, 0.25], ["Ti", "4c", 0, 0, 0], ["O", "4a", 0, 0, 0.25], ["O", "8h", 0.2333, 0.7333, 0]], "relaxed_in": "r²SCAN", "starting_structure": "a calculated one from the Materials Project"}, "ground_state": {"method": "r²SCAN", "program": "our DFT code", "energy_above_hull_meV_per_atom": 0, "magnetic_order": "none"}, "notes_on_the_results": {"notes": ["By its imaginary polar vibration the perfect crystal would distort at 0 K, and these numbers are for the undistorted form.", "VASP then ran HSE06 on three of the defect's structures and on the perfect cell, with the atoms held. Those are the states that were stable in r²SCAN or might become so, and the hybrid hasn't tested any other charge. The valence-band top is the perfect cell's highest level, moved by r²SCAN's step from its k-point to the true top, and the gap of 3.4 eV is HSE06's by our DFT code.", "As the Fermi level rises through the gap, the defect's charge goes from 0 to −2. (0/−2) lies 0.88 eV above the valence-band top and 2.50 eV below the conduction-band bottom. It takes more than one electron at once, but there the charge −1 lies 0.01 eV higher, so near that a negative U isn't shown. No positive state was found to be stable in the gap.", "Counting from the valence-band top, the study from r²SCAN's energies, in the same gap, has (0/−2) at 1.43 eV.", "At a charge of −2, with two unpaired electrons and 84% of the atoms' spin on one Ni, it has 6 O at 2.02 Å, where Ti had 6 O at 1.96 Å. At a charge of 0, it has 6 O at 1.90 Å, where Ti had 6 O at 1.96 Å.", "At a charge of −2, HSE06 leaves a force of 0.7 eV/Å, net of any in the perfect cell, on an atom, so that state might gain up to some tenths of an eV by relaxing.", "Where Ni has a partly filled d or f shell, its levels are less sure, since its structures and spins are r²SCAN's, and a hybrid too can misplace such a shell. No run was made at a positive charge, since the search stops where PBEsol shows no level of the defect's own for more holes, so such a state isn't ruled out."]}, "run_times": {"this_property": ["Our DFT code, r²SCAN single point, 2 runs (10 atoms): 5 s (75 k-points) and 8 s (7×7×7 k-mesh) on 4 vCPUs (AMD EPYC).", "Our DFT code, HSE06 single point with band energies (10 atoms, 75 k-points, bands at 3 k-points): 20 s on 16 vCPUs (AMD EPYC).", "Our DFT code, r²SCAN single point with band energies (10 atoms, 6×6×6 k-mesh, bands at 4 k-points): 7 s on 4 vCPUs (AMD EPYC).", "Our DFT code, r²SCAN DFPT Γ-point phonons, permittivity and Born charges with their ground state (10 atoms, 5×5×5 k-mesh, further k-points of its own for the field's response): 16 s on 16 vCPUs (AMD EPYC).", "pydefect, finite-size charge corrections, 22 runs: 2 to 3 s each on 4 vCPUs (AMD EPYC), summing to 56 s.", "Its runs, timed or not, include those on the perfect crystal, and the semilocal search for the defect's structures."]}}